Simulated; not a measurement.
{"formula": "Ca2Pt3AlGe4", "space_group": "P-4m2", "property": "Bader charges", "method": {"name": "r²SCAN, with Bader's analysis of the density", "program": "our DFT code", "known_error": "In our tests on over 100 crystals, our DFT code's and VASP's mean charges of an element differed by 0.01 e in the median, and by about 0.3 e at most, in perchlorates, where our DFT code's match a calculation with all the electrons."}, "notes": ["Sites are numbered by element in the order of the structure's list, and are given only where an element's atoms differ by 0.05 e or more.", "A Bader charge is not an oxidation state: in a salt it's usually smaller, and in an alloy it also counts how the atoms share the space.", "Our own script averages the atoms' charges, and gives any maximum of the density on a bond between two like atoms of a non-metal or metalloid to those atoms.", "Electrons between the atoms, as in an electride, count as an atom's unless the density has a maximum there.", "The values leave out spin–orbit coupling."], "structure": {"cell": {"a": 4.175, "c": 10.776}, "sites": [["Ca", "2g", 0, 0.5, 0.2504], ["Pt", "1a", 0, 0, 0], ["Pt", "2g", 0, 0.5, 0.6282], ["Al", "1b", 0.5, 0.5, 0], ["Ge", "1c", 0.5, 0.5, 0.5], ["Ge", "1d", 0, 0, 0.5], ["Ge", "2g", 0, 0.5, 0.8572]], "relaxed_in": "r²SCAN", "starting_structure": "a calculated one from the Alexandria database"}, "values": {"mean_charges_e": {"Ca": 1.44, "Pt": -1.31, "Al": 1.68, "Ge": -0.16}, "charges_of_unlike_sites_e": {"Ge1": 0.44, "Ge2": 0.43, "Ge3": -0.75}, "mean_basin_volumes_Å3": {"Ca": 13.6, "Pt": 25.3, "Al": 8.9, "Ge": 19.0}}, "ground_state": {"method": "r²SCAN", "program": "our DFT code", "energy_above_hull_meV_per_atom": 84, "magnetic_order": "none"}, "run_times": {"this_property": ["Our DFT code, r²SCAN single point with Bader charges (10 atoms, 486 k-points): 46 s on 4 vCPUs (Intel Xeon)."]}}